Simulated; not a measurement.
{"formula": "CsRb3Au6S5", "space_group": "P31m", "property": "Bader charges", "method": {"name": "r²SCAN+rVV10, with Bader's analysis of the density", "program": "our DFT code", "known_error": "In our tests on over 100 crystals, our DFT code's and VASP's mean charges of an element differed by 0.01 e in the median, and by about 0.3 e at most, in perchlorates, where our DFT code's match a calculation with all the electrons."}, "notes": ["Sites are numbered by element in the order of the structure's list, and are given only where an element's atoms differ by 0.05 e or more.", "A Bader charge is not an oxidation state: in a salt it's usually smaller, and in an alloy it also counts how the atoms share the space.", "Our own script averages the atoms' charges, and gives any maximum of the density on a bond between two like atoms of a non-metal or metalloid to those atoms.", "The values leave out spin–orbit coupling.", "The remaining notes are on the crystal's structure and ground state.", "The gap in r²SCAN+rVV10 is typically 20 to 30% too narrow, by our tests.", "With spin–orbit coupling a gap in r²SCAN+rVV10 is usually too narrow, so it needn't be nearer the real one than the gap without."], "structure": {"cell": {"a": 9.945, "c": 5.11}, "sites": [["Cs", "1a", 0, 0, 0], ["Rb", "3c", 0.4007, 0, 0.3115], ["Au", "6d", 0.1724, 0.717, 0.7833], ["S", "2b", "1/3", "2/3", 1.0445], ["S", "3c", 0.7445, 0, 0.5152]], "relaxed_in": "r²SCAN+rVV10", "starting_structure": "a calculated one, made by putting other elements into a structure from the Materials Project or the Crystallography Open Database and relaxing it with the learned potential PET-OMat"}, "values": {"mean_charges_e": {"Cs": 0.82, "Rb": 0.83, "Au": -0.02, "S": -0.63}, "charges_of_unlike_sites_e": {"S1": -0.53, "S2": -0.7}, "mean_basin_volumes_Å3": {"Cs": 38.6, "Rb": 27.0, "Au": 29.8, "S": 27.8}}, "ground_state": {"method": "r²SCAN+rVV10", "program": "our DFT code", "energy_above_hull_meV_per_atom": 12, "magnetic_order": "none"}, "run_times": {"this_property": ["Our DFT code, r²SCAN+rVV10 single point with Bader charges (15 atoms, 128 k-points): 15 s on 16 vCPUs (AMD EPYC)."]}}